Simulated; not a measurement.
{"formula": "RaReO4", "space_group": "I4_1/a", "property": "electric field gradients and quadrupole couplings", "method": {"name": "r²SCAN", "program": "dft", "known_error": "In our tests on 74 crystals, none a known magnet or with a U, 83 quadrupole couplings lay typically 10% from the measured ones, but small ones can be far off, and in four salts with nearly degenerate d orbitals Fe's Mössbauer splittings were mostly 1.6 to 3 times too large."}, "notes": ["The gradients are for atoms at rest. Vzz is the tensor's principal value of largest size. A coupling is the size of eQVzz/h, for the isotope's tabulated quadrupole moment Q (Stone, IAEA, INDC(NDS)-0833, 2021). The gradients are calculated with harder PAW data than usual, which can change the gradients at elements other than Re by about a tenth.", "Spin–orbit coupling is left out, which can move the gradients at and beside Re. In our tests it moved some heavy elements' by next to nothing, and Bi's in Bi₂Se₃ by over half.", "The gradients are those of the magnetic state, whose order, uneven filling of the orbitals or slight distortion can give a site a gradient or an asymmetry that the structure's symmetry forbids. Where it makes a site's atoms differ, the largest is given. An NQR line leaves out the hyperfine field of that order, which would split it.", "The remaining notes are on the crystal's structure and ground state.", "Nearly all the compounds of Ra from which the hull is built are copies of like elements' compounds, so a missing competing phase is likelier than usual.", "The magnetic orders were compared without spin–orbit coupling, which is strong on Re, and can change which is lowest.", "r²SCAN can choose the wrong magnetic order, or give one to a crystal that really has none."], "caution": "Some of these results are doubtful; see the notes after them.", "values": {"sites": {"Ra": {"Vzz_1e21_V_per_m2": -8.57, "asymmetry": 0.02}, "Re": {"Vzz_1e21_V_per_m2": 8.34, "asymmetry": 0.02, "Vzz_axis": "along c", "isotope": "187Re", "quadrupole_coupling_size_MHz": 391, "highest_NQR_line_MHz": 117}, "O": {"Vzz_1e21_V_per_m2": 4.64, "asymmetry": 0.85, "isotope": "17O", "quadrupole_coupling_size_MHz": 2.87, "highest_NQR_line_MHz": 0.778}}}, "structure": {"origin_choice": 2, "cell": {"a": 5.792, "c": 12.955}, "sites": [["Ra", "4a", 0, 0.25, 0.125], ["Re", "4b", 0, 0.25, 0.625], ["O", "16f", 0.1056, -0.0007, 0.3099]], "relaxed_in": "r²SCAN", "starting_structure": "a guess, made by putting other elements into another crystal's structure, with its cell estimated from like compounds, by learned potentials and a fit to DFT's volumes"}, "ground_state": {"method": "r²SCAN", "program": "dft", "energy_above_hull_meV_per_atom": 0, "magnetic_order": "antiferromagnetic"}, "notes_on_the_results": {"notes": ["By Löwdin's projections, Re's d orbitals hold 4.72 electrons, and dxy + dx²−y² − (dxz + dyz)/2 − dz² is −0.39, with z along the axis of Vzz. These counts move charge from anions to cations, so they compare only between sites with like neighbours, and to about 0.03 electron. A positive imbalance makes Vzz more positive, but uneven p orbitals, which aren't counted, often outweigh it.", "Where the asymmetry is near 1, Vzz's sign and axis say little.", "The remaining notes are on the crystal's structure and ground state.", "Without a U, the gap in r²SCAN of a compound with moments on an open d shell can be several times too narrow."]}, "run_times": {"this_property": ["r²SCAN single point with electric field gradients (24 atoms, 128 k-points, spin-polarised, 800 eV cutoff): 2.5 min on 16 vCPUs (Intel Xeon).", "r²SCAN single point (24 atoms, 128 k-points, spin-polarised): 78 s on 16 vCPUs (Intel Xeon).", "Together these used 61 vCPU-minutes."]}}